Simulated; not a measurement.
{"material": "amorphous Ge₂₁Se₆₈Te₁₁", "nominal_atomic_percent": {"Ge": 21.0, "Se": 68.0, "Te": 11.0}, "how_its_cells_were_made": "A learned potential (a NEP) cooled 6 melts of about 100 atoms (starting temperature 1200 K) at 0.7 K/ps, under 0.3 GPa, and another, PET-MAD, annealed them. VASP, in r²SCAN+rVV10 without spin, then relaxed each glass's atoms and volume at 0 K. The melts were cooled under a load, which was chosen to bring six trial glasses near their measured densities. So fast a quench leaves more disorder than a real glass has, and the composition may really crystallise or unmix.", "cell": "Number 2 of 6. One cell's values scatter about the glass's.", "atoms_in_the_cell": {"Ge": 21, "Se": 68, "Te": 11}, "structure": {"method": "A learned potential's quench, last relaxed in r²SCAN+rVV10 by our DFT code.", "cubic_cell_side_angstrom": 14.838, "positions_angstrom": {"Ge": [[7.72, 6.37, 1.52], [12.67, 11.43, 1.24], [9.39, 4.25, 13.76], [4.78, 11.85, 14.79], [13.57, 7.79, 1.71], [0.32, 11.52, 8.87], [10.48, 13.9, 5.26], [4.49, 5.53, 2.75], [1.27, 5.55, 0.58], [1.0, 14.23, 3.71], [0.73, 1.92, 5.5], [12.77, 4.84, 14.54], [6.61, 2.32, 7.59], [8.12, 13.0, 14.12], [14.73, 5.05, 6.95], [14.14, 8.26, 8.28], [9.45, 1.87, 6.69], [7.63, 9.4, 7.63], [7.38, 1.13, 13.86], [10.24, 11.19, 3.83], [10.25, 7.38, 2.93]], "Se": [[1.03, 7.42, 2.03], [12.38, 6.37, 3.17], [10.87, 3.87, 0.73], [14.58, 10.28, 10.84], [13.67, 13.38, 8.46], [7.27, 4.74, 14.7], [3.1, 8.52, 4.58], [9.9, 10.15, 7.53], [13.02, 6.7, 6.89], [3.88, 12.2, 4.27], [10.0, 12.64, 12.66], [1.03, 7.15, 9.48], [8.83, 5.54, 3.45], [9.74, 9.01, 4.6], [8.67, 3.2, 8.47], [6.48, 10.39, 9.48], [12.78, 3.94, 12.32], [5.65, 7.45, 1.92], [2.5, 12.35, 9.34], [6.45, 9.92, 5.64], [12.69, 9.18, 9.9], [5.87, 0.59, 9.04], [14.47, 3.91, 1.05], [14.19, 3.3, 8.46], [12.81, 7.27, 14.34], [8.48, 14.81, 0.8], [3.22, 2.2, 11.13], [12.85, 13.69, 10.6], [0.57, 14.01, 1.36], [7.42, 1.27, 5.61], [7.04, 11.1, 0.22], [3.18, 4.31, 1.16], [1.62, 12.07, 4.57], [14.37, 0.24, 11.9], [2.93, 4.44, 10.48], [11.04, 2.7, 5.12], [13.08, 13.76, 1.55], [10.31, 11.4, 1.46], [10.14, 5.89, 12.17], [0.24, 10.04, 6.99], [5.55, 1.94, 10.92], [9.34, 7.94, 0.8], [13.24, 10.82, 13.86], [7.73, 12.4, 9.2], [0.04, 4.08, 4.79], [1.92, 6.15, 7.55], [4.24, 11.63, 12.49], [5.89, 3.79, 3.49], [4.97, 3.96, 7.22], [4.65, 13.18, 6.44], [13.95, 0.31, 4.83], [6.8, 14.12, 12.51], [9.8, 11.39, 9.57], [4.08, 13.87, 1.04], [8.86, 2.35, 12.44], [1.08, 6.31, 13.19], [2.61, 1.06, 4.32], [8.55, 12.68, 4.56], [10.44, 0.93, 3.72], [3.54, 10.32, 1.3], [10.46, 14.69, 7.47], [13.5, 9.91, 2.85], [2.75, 13.85, 7.49], [12.09, 12.15, 4.98], [3.03, 6.17, 4.53], [7.58, 7.05, 7.98], [1.23, 2.05, 7.83], [5.39, 2.32, 14.47]], "Te": [[3.53, 5.96, 12.43], [12.68, 1.51, 13.23], [4.2, 9.33, 6.7], [1.51, 9.96, 14.59], [8.17, 7.49, 12.23], [5.35, 7.14, 9.23], [3.57, 0.62, 13.98], [6.5, 5.56, 11.19], [10.93, 10.32, 12.86], [1.79, 12.14, 12.93], [6.56, 5.15, 5.59]]}}, "density": {"method": "The volume that VASP's r²SCAN+rVV10 gave after the learned potential's quench.", "known_error": "It was about 4% under the measured density in 32 chalcogenide glasses and films.", "g_per_cm3": 4.22}, "thermal_conductivity": {"method": "Calculated by the harmonic theory of Allen and Feldman, in r²SCAN+rVV10 without spin, by our plane-wave PAW DFT code. That relaxed the cell's atoms again at its volume, to 0.003 eV/Å, and found its force constants by perturbation theory, at 300 eV and Γ. They were interpolated to 4×4×4 wavevectors, with the long-ranged forces of the Born charges. A mode's diffusivity sums its couplings to the others by the heat flux, and we gave that sum's delta function a Gaussian's standard deviation of 0.37 meV, which is four spacings of the lower half of the modes. The modes have Bose–Einstein statistics, and the structure is frozen at every temperature. Anharmonicity, the long free paths of sound waves, any electrons' heat and a film's interfaces are left out.", "known_error": "It usually reads low, and it failed its check on changes. For about 35 chalcogenide glasses and films at room temperature, it gave a median of about 0.75 of the measured value, and 0.6 to 1.15 for eight in ten. Most bulk selenides read about 0.7, as did Ge₂Sb₂Te₅, the best-measured film, while one laboratory's films and two Te-rich glasses mostly read high. It followed the changes among bulk Ge–Ga–Se glasses, but among like tellurides it did worse than assuming none. Other temperatures are unchecked, and many such glasses soften or crystallise below 600 K.", "at_300_k_w_per_m_k": 0.123, "along_x_y_and_z_at_300_k_w_per_m_k": [0.131, 0.139, 0.0987], "by_temperature_w_per_m_k": {"100 K": 0.112, "150 K": 0.118, "200 K": 0.121, "250 K": 0.122, "300 K": 0.123, "400 K": 0.124, "500 K": 0.124, "600 K": 0.125}}, "dielectric_response": {"method": "Perturbation theory in r²SCAN+rVV10 by our DFT code, on one shifted k-point, with the ions' part from the harmonic modes at Γ. One soft mode can dominate that part in a cell.", "known_error": "These weren't checked against measurements, and defect levels in a quenched cell's gap can inflate them. In 99 chalcogenide cells the electronic constant was a median 6% above that of a method in VASP, and the static one 9%.", "electronic_dielectric_constant": 6.67, "static_dielectric_constant": 8.81, "mean_born_charges_e": {"Ge": 2.37, "Se": -0.82, "Te": 0.58}}, "run_times": ["r²SCAN+rVV10 relaxation, perturbation theory with a field and Allen–Feldman sums in our DFT code (100 atoms): 2,637 s on 16 vCPUs (AMD EPYC)."]}